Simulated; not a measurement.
{"formula": "TlCdRhCl6", "space_group": "P312", "property": "electric field gradients and quadrupole couplings", "method": {"name": "r²SCAN+rVV10", "program": "dft", "known_error": "In our tests on 74 crystals, 83 quadrupole couplings of various elements lay typically 10% from the measured ones, and within 25% four times in five, though small ones can be far off."}, "notes": ["The gradients are for atoms at rest. Vzz is the tensor's principal value of largest size. A coupling is the size of eQVzz/h, for the isotope's tabulated quadrupole moment Q (Stone, IAEA, INDC(NDS)-0833, 2021).", "Spin–orbit coupling is left out, which can move the gradients at and beside Tl. In our tests it moved some heavy elements' by next to nothing, and Bi's in Bi₂Se₃ by over half.", "We haven't compared a gradient at Tl with measurement, so the known error doesn't cover it.", "The remaining notes are on the crystal's structure and ground state.", "In our tests on compounds of Rh, Ir, Pd, Pt or Au with oxygen or a halogen, the gap in r²SCAN+rVV10 was typically 30 to 50% narrower than HSE06's, which may itself be too wide.", "With spin–orbit coupling a gap in r²SCAN+rVV10 is usually too narrow, so it needn't be nearer the real one than the gap without."], "values": {"sites": {"Tl": {"Vzz_1e21_V_per_m2": -6.79, "asymmetry": 0.0}, "Cd": {"Vzz_1e21_V_per_m2": 3.24, "asymmetry": 0.0}, "Rh": {"Vzz_1e21_V_per_m2": 0.29, "asymmetry": 0.0}, "Cl": {"Vzz_1e21_V_per_m2": 16.8, "asymmetry": 0.76, "Vzz_axis": "towards a neighbouring Rh", "isotope": "35Cl", "quadrupole_coupling_size_MHz": 33.1, "highest_NQR_line_MHz": 18.1}}}, "structure": {"cell": {"a": 6.478, "c": 6.821}, "sites": [["Tl", "1a", 0, 0, 0], ["Cd", "1d", "1/3", "2/3", 0.5], ["Rh", "1f", "2/3", "1/3", 0.5], ["Cl", "6l", 0.3799, 0.0326, 0.7016]], "relaxed_in": "r²SCAN+rVV10", "starting_structure": "a calculated one from the Alexandria database"}, "ground_state": {"method": "r²SCAN+rVV10", "program": "dft", "energy_above_hull_meV_per_atom": 44, "magnetic_order": "none"}, "notes_on_the_results": {"notes": ["By Löwdin's projections, Cl's p orbital along the axis of Vzz holds 1.62 electrons, and the two across it 1.91 each on average. These counts move charge from anions to cations, so they compare only between sites with like neighbours, and to about 0.03 electron. In our tests such counts followed large changes of a gradient, but not always those of about 10%."]}, "run_times": {"this_property": ["r²SCAN+rVV10 single point with electric field gradients (9 atoms, 192 k-points): 34 s on 4 vCPUs (Intel Xeon).", "r²SCAN+rVV10 single point (9 atoms, 192 k-points): 50 s on 4 vCPUs (Intel Xeon).", "Together these used 5.6 vCPU-minutes."]}}